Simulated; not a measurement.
{"formula": "Na3PbF7", "space_group": "Cm", "property": "spin–orbit splittings at the band edges", "method": {"name": "r²SCAN with spin–orbit coupling", "program": "dft", "known_error": "In our tests on 11 semiconductors with no atom heavier than tellurium, r²SCAN's split-off energies were typically 5% under the measured ones (in Carrier and Wei, arXiv:cond-mat/0403409), while its gaps are usually too narrow, and its spin splittings have had only one test against measurement (Sakano et al., arXiv:1205.3005)."}, "notes": ["The bands, and so the gap, were made self-consistent with spin–orbit coupling, with no atom moved.", "Coordinates of k are in the reciprocal axes of the conventional cell.", "The remaining notes are on the crystal's structure and ground state.", "The gap of a halide in r²SCAN is typically 25 to 35% too narrow, by our tests."], "values": {"r²SCAN_gap_without_the_coupling_eV": 3.61, "r²SCAN_gap_with_the_coupling_eV": 3.64, "valence_top_at": "zone-boundary point k = (0, 0, 0.5)", "conduction_bottom_at": "Γ", "valence_spin_splitting_meV": 0, "valence_spin_splitting_coefficient_α_eV_Å": "under 0.05", "conduction_spin_splitting_meV": 0, "conduction_spin_splitting_coefficient_α_eV_Å": "under 0.05"}, "structure": {"cell": {"a": 7.723, "b": 7.667, "c": 6.331, "beta": 124.54}, "sites": [["Na", "2a", 0, 0, 0], ["Na", "4b", 0.016, 0.2702, 0.5504], ["Pb", "2a", 0.4622, 0, 0.0109], ["F", "2a", 0.1238, 0, 0.7481], ["F", "2a", 0.3557, 0, 0.2597], ["F", "2a", 0.6621, 0, 0.8785], ["F", "4b", 0.1596, 0.3119, 0.2881], ["F", "4b", 0.3783, 0.2347, 0.7957]], "relaxed_in": "r²SCAN", "starting_structure": "a calculated one from the Alexandria database"}, "ground_state": {"method": "r²SCAN", "program": "dft", "energy_above_hull_meV_per_atom": 3, "magnetic_order": "none"}, "notes_on_the_results": {"notes": ["Without the coupling, neither edge is a threefold level that lies clear of the other bands, so no split-off energy is given.", "Spins at the valence edge: the band's two branches lie within 1 meV of each other. Near the zone-boundary point k = (0, 0, 0.5) they have no splitting that is linear in k, or one with a coefficient under 0.05 eV Å. The fit gives about 0.012, which is too small to be resolved here.", "Spins at the conduction edge: the band's two branches lie within 1 meV of each other. Near Γ they have no splitting that is linear in k, or one with a coefficient under 0.05 eV Å. The fit gives about 0.012, which is too small to be resolved here."]}, "run_times": {"this_property": ["r²SCAN+SOC single point with band energies (11 atoms, 60 k-points, with a search for the band edges over many further k-points): 30 s on 16 vCPUs (AMD EPYC)."]}}